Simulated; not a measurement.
{"formula": "Mn2FeAs2", "space_group": "Ibam", "property": "a calculation that gave no result", "of": {"calculation": "magnetocrystalline anisotropy", "settings": {"functional": "r2SCAN", "self-consistent": false}}, "method": {"name": "magnetocrystalline anisotropy, for the crystal as relaxed in r²SCAN", "program": "dft"}, "notes": ["The remaining notes are on the crystal's structure and ground state.", "r²SCAN puts the magnetic metals Cr, Fe and Co too low in energy beside many of their compounds, so one that has been made can seem unstable, most of all where that element is among its competing phases.", "r²SCAN can give a metal moments that are too large, or that the real one lacks, and can choose the wrong order.", "r²SCAN's large moments on Mn made several metals' volumes over 5% too large in our tests."], "caution": "The crystal's structure or ground state is in some doubt; see the notes after the results.", "structure": {"cell": {"a": 6.159, "b": 10.678, "c": 5.192}, "sites": [["Mn", "8j", 0.1732, 0.375, 0], ["Fe", "4a", 0, 0, 0.25], ["As", "8j", 0.2517, 0.1306, 0]], "relaxed_in": "r²SCAN", "starting_structure": "a calculated one from the Alexandria database"}, "ground_state": {"method": "r²SCAN", "program": "dft", "energy_above_hull_meV_per_atom": 44, "magnetic_order": "ferrimagnetic", "kind_of_order_is_decided_in_this_method": false}, "notes_on_the_results": {"notes": ["The anisotropy is not settled, since the spins' response to spin–orbit coupling comes out unstable. An unstable response may be the method's fault, or the calculated collinear order may be no minimum.", "The remaining notes are on the crystal's structure and ground state.", "The magnetic order is undecided, since the lowest states are too close to rank with confidence."]}, "run_times": {"this_calculation": ["r²SCAN single point with force-theorem magnetic anisotropy, stopped by an error, 3 runs (10 atoms, 245 k-points, spin-polarised): 37 s to 1.9 min each on 16 vCPUs (Intel Xeon), summing to 3.1 min."]}}